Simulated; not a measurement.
{"title": "A matched pair for the selective deposition of HfO₂: Hf(NMe₂)₄, with hexyne as the inhibitor, on TiN(100) and on HfO₂", "precursor": "Hf(NMe₂)₄ [tetrakis(dimethylamido)hafnium]", "inhibitor": "hexyne [3-hexyne]", "co-reactant": "H₂O [water]", "series": ["Selective deposition: Hf(NMe₂)₄ [tetrakis(dimethylamido)hafnium], after hexyne [3-hexyne], on two surfaces. The first is each member in turn, and the second is amorphous HfO₂ with 6.7 OH per nm²", "Selective deposition: Hf(NMe₂)₄ [tetrakis(dimethylamido)hafnium], after each inhibitor, on two surfaces. The first is bare TiN(100), and the second is amorphous HfO₂ with 6.7 OH per nm²"], "method": "Plane-wave PAW DFT, on periodic slabs. Learned potentials quenched any glass and proposed the poses and paths, and r²SCAN+rVV10 refined the lowest, so it gives the structures, bond lengths and charges. The other functionals' energies are single points on those structures, with hybrids only where the slab has a gap. A lower pose or path may exist, and only a few sorts of first reaction were searched. On a layer those were up to three sorts at what is left of the surface, and one attack on the inhibitor.", "known_errors": "Such calculations failed our test of whether they predict a measured selectivity. A kinetic rule, which we fixed beforehand, turned their energies into a call of growth on one surface, on the other, or with no selectivity. It was right for 22 of 50 published cases (44%), where always saying “no selectivity” is right for 25. Of the 25 selective cases it got 6 and had 3 backwards, and it called 9 of the other 25 selective. Where all the functionals agreed it was right for 19 of 38. On 24 further cases it got 11, as does that same guess. This tests the slabs, the energies and that rule together, and says nothing of any one energy's accuracy. The simpler comparisons of rates that are given here weren't tested themselves, and neither they nor the methods' agreement should be read as a forecast of whether or where a film grows. Each surface is one small, ideal patch, which is taken to stay as it is. A rate is that of the most reactive site that was found, however scarce, so a face with few such sites can seem as reactive as one with many. Steps, grain boundaries, dirt, later reactions, the precursor's decomposition in the gas and the growth of nuclei are left out, so a ratio of first steps' rates isn't a film's selectivity. This method's transition states missed our check against measurements: r²SCAN+rVV10 put 18 of 19, mostly of small molecules on silicon and metals, lower against the gas than experiments do, and was off by 0.38 eV on average (76% of their mean size, or 3.7 decades in a rate at 250 °C), and rev-vdW-DF2 by 0.30 eV (59%). A second check judged r²SCAN+rVV10's mean errors by pass marks that we fixed beforehand. Its measurements are mostly of small molecules, and its desorptions mostly of weakly bound ones, near 200 K. The 55 free-energy barriers to desorption from metals were 22% off, mostly too high, which passes, but is no better than guessing one value for all (rev-vdW-DF2 was 30% off, mostly too low, and misses). Without Au and Ag r²SCAN+rVV10's error is 32%, which would miss. The 31 on bare oxides and graphite were 18% off, which passes (rev-vdW-DF2 was 29% off, and misses). The 20 prefactors of desorption were 1.5 decades off, mostly too high, which only just passes, but is no better than guessing one value for all. The 16 free-energy barriers to a first reaction on metals were 26% off, mostly too low, which misses (rev-vdW-DF2 was 26% off, mostly too low, and misses). The 14 free-energy barriers to a layer's decomposition on metals were 51% off, mostly too high, which misses, and is no better than guessing one value for all (rev-vdW-DF2 was 50% off, and misses). The worst was four times too high, in a perfect layer that left its fragments no free site, and 3 more layers gave no value. The 10 chances that a precursor reacts at a collision were 4.2 decades off, too high in 8, which misses, and is no better than guessing one value for all (rev-vdW-DF2 was 4.0 decades off, too high in 8, and misses). About half of those references are our estimates from the dose that saturates a face, whereas the calculation is for its best site. The 12 chances that H₂ or CH₄ reacts at a collision with a metal were 1.6 decades off, too high in 12, which passes (rev-vdW-DF2 was 1.0 decades off, too high in 10, and passes). The 43 full layers' densities were 27% off, which misses. On metals the outcome was right for 42 of 43 molecules that react on heating, and 18 of 27 that leave whole, which misses. Another 5 of its slowest cases hadn't ended. No rate was checked for a precursor of Mo, Ru or Hf, on a native oxide, or for any precursor on a layer. ", "definitions": "Energies are electronic ones, in eV, with no zero-point term. A binding energy, a top and a reaction energy count from the surface and the molecule apart, and are negative where they lie lower. A reaction's top is its highest saddle, or what stands in for one, and its products may lie higher still. Its barrier is that top above the whole molecule's bound state, as it's given. No barrier was searched between that state and the gas or a path's start, so the desorption barrier is taken as the binding's size. A reaction's values are those of the site where its path was followed, and its product may lie lower at another. A table of the fastest reaction's rates takes each method's own fastest at each temperature. But on a layer each reaction's way in from the gas was followed too, and gives the top where it's the harder step. A layer's loss counts from the intact layer, with any co-reactant apart. It's that of one of the better-held molecules, so a weaker one may go sooner, and the last ones later. A method that has no value for it is given r²SCAN+rVV10's in the fates. Those and the uptakes are a freshly dosed layer's, before any co-reactant. A star marks what is bound to the surface, and ·H a molecule or ligand that has taken up a hydrogen.", "rates": {"about": "Rates are by transition-state theory, from each named method's energies on r²SCAN+rVV10's structures, with a value for each temperature. The spread is the range of the methods' logarithms. rev-vdW-DF2 and optB88-vdW are close kin, so their agreement shows little. Gases are ideal, with their translation, rigid rotation, symmetry number and spin. Calculated vibrations are r²SCAN+rVV10's harmonic ones, of the whole molecule and of the surface's light atoms that it engages. A small imaginary one counts as real, and any under 50 cm⁻¹ is raised to that. Estimated vibrations come from a rule of ours, which turns a gas's rigid motions into soft vibrations and is fitted to calculated ones, so their prefactors are only typical ones. On 919 calculated states, most of them outside that fit, it misses the free energy's thermal part by 12% on average (about 13-fold in a rate at 280 °C), and by far more with bulky ligands, so it's shifted to match a like calculated state where there is one. For a bulky precursor that is bonded or reacting on an insulator's layer, that shift instead comes from fits of ours to how tightly its structure is held, made on about 4,000 calculated states. With each face left out in turn, they miss those states' thermal part by 5% on average (about threefold in a rate at 250 °C). They're less sure in the most crowded states, and at a top that is no saddle. On a conductor's layer the same fits are used, and are less sure, since they were made on insulators. They're corrected there by half of their mean miss on the clean face, for that precursor or else for others. Every site is taken to cover 0.2 nm², to match the calculated one, to ignore its neighbours and to trap each molecule that strikes it while it's empty. Desorption follows from that by detailed balance. “At once” marks a constant over kT/h, about 10¹³ s⁻¹, where this theory fails and no spread is given. A reaction's rate is how fast an unreacted site is converted for good, if that were its only reaction. A product can fall back until its by-product leaves, or until a further step uses it up, which is assumed to take a second. Only the time that a site spends unreacted is counted, so a rate can exceed that step's. A layer's group that leaves as a molecule counts as lost only once it's in the gas. An H atom that splits off an arriving molecule on a metal is assumed not to return. The rate includes the wait for a molecule, so it can't exceed the collisions, and methods that all reach that limit may still differ on the barrier. Tunnelling, other conformers and a weakly bound molecule's free gliding are left out, so the spread isn't the whole error. These are single steps on an ideal face, and not rates of growth.", "celsius": [150, 250, 350], "pressures_Pa": {"precursor": 10, "inhibitor": 100, "co-reactant": 100}}, "surfaces": {"TiN(100)": {"is": "bare TiN(100)", "work_function_eV": {"r²SCAN+rVV10": 2.79}}, "HfO₂": {"is": "amorphous HfO₂ with 6.7 OH per nm²", "note": "This is one patch of 1.2 nm² of one glass, whose sites differ from each other and from other patches'.", "slab's_band_edges_from_the_vacuum_eV": {"r²SCAN+rVV10": {"highest_filled": -5.69, "lowest_empty": -1.4}, "HSE06-D3(BJ)": {"highest_filled": -6.39, "lowest_empty": -1.07}}}}, "precursor_on_the_clean_surfaces": {"TiN(100)": {"cell": "1.16 nm², 104 atoms before the gas, 3×3 k-points and 510 eV", "whole_molecule": {"held_by": "1 bond between its Hf and the face's N and 3 bonds between its N and the face's Ti", "shortest_distances_Å": {"its Hf to the face's N": 2.29, "its N to the face's Ti": 2.28}, "its_most_stretched_bond": "Hf–N, by 8%", "bader_charge_of_the_bound_molecule_e": -0.21, "binding_energy_eV": {"r²SCAN+rVV10": -3.03, "rev-vdW-DF2": -2.52, "optB88-vdW": -2.81, "spread": "0.51 eV (17%)"}, "vibrations": "calculated", "desorption": {"log10_rate_constant_per_second": {"r²SCAN+rVV10": [-11.3, -4.6, -0.1], "rev-vdW-DF2": [-5.1, 0.4, 4.1], "optB88-vdW": [-8.6, -2.5, 1.7], "spread": [6.2, 5.0, 4.2]}}}, "fastest_reaction_by_r²SCAN+rVV10_at_250_C": {"equation": "Hf(NMe₂)₄ → C₈H₂₃HfN₄* + H*, by C–H scission, on the face's metal atoms", "doubts": ["Some of these results are doubtful; see the notes after them."], "sort": "scission of one of its C–H bonds on the face's metal atoms", "lengths_at_its_top_Å": {"C–H, parting": 1.55}, "bader_charge_of_the_gas's_atoms_at_its_end_e": -1.19, "reaction_energy_eV": {"r²SCAN+rVV10": -2.97, "rev-vdW-DF2": -2.24, "optB88-vdW": -2.57, "spread": "0.73 eV (25%)"}, "vibrations": "calculated", "notes_on_the_results": {"doubts": ["By r²SCAN+rVV10 at 250 °C its H could return within a second, so its rate holds only if that H is carried off.", "On its path the molecule comes near its periodic image, so the values include that contact."]}}, "other_reactions": [{"equation": "Hf(NMe₂)₄ → Hf(NMe₂)₃* + NMe₂*", "doubts": ["Some of these results are doubtful; see the notes after them."], "r²SCAN+rVV10": {"reaction_energy_eV": -2.35}, "notes_on_the_results": {"doubts": ["At 250 °C its product mostly falls back.", "On its path the molecule comes near its periodic image, so the values include that contact."]}}, {"equation": "Hf(NMe₂)₄ → C₈H₂₃HfN₄* + H*, by C–H scission, with the H going to the face's N", "doubts": ["Some of these results are doubtful; see the notes after them."], "r²SCAN+rVV10": {"reaction_energy_eV": -1.96}, "notes_on_the_results": {"doubts": ["At 250 °C its product mostly falls back.", "On its path the molecule comes near its periodic image, so the values include that contact."]}}]}, "HfO₂": {"cell": "1.19 nm², 105 atoms before the gas, 1×1 k-points and 540 eV", "doubts": ["Some of these results are doubtful; see the notes after them."], "whole_molecule": {"held_by": "1 bond between its Hf and the face's O, 1 bond between its N and the face's Hf and 1 hydrogen bond between its N and the face's H", "shortest_distances_Å": {"its Hf to the face's O": 2.13, "its N to the face's Hf": 2.33, "its N to the face's H": 1.88}, "its_most_stretched_bond": "Hf–N, by 11%", "bader_charge_of_the_bound_molecule_e": 0.07, "binding_energy_eV": {"r²SCAN+rVV10": -2.19, "rev-vdW-DF2": -1.83, "optB88-vdW": -2.14, "HSE06-D3(BJ)": -2.18, "ωB97M-V": -2.24, "spread": "0.41 eV (19%)"}, "vibrations": "calculated", "desorption": {"log10_rate_constant_per_second": {"r²SCAN+rVV10": [-2.5, 2.2, 5.5], "rev-vdW-DF2": [1.7, 5.7, 8.3], "optB88-vdW": [-1.9, 2.7, 5.9], "HSE06-D3(BJ)": [-2.4, 2.3, 5.5], "ωB97M-V": [-3.2, 1.7, 5.0], "spread": [4.9, 4.0, 3.3]}}}, "fastest_reaction_by_r²SCAN+rVV10_at_250_C": {"equation": "O–H* + Hf(NMe₂)₄ → O–Hf(NMe₂)₃* + HNMe₂", "doubts": ["Some of these results are doubtful; see the notes after them."], "sort": "exchange of its NMe₂ with the face's O–H", "lengths_at_its_top_Å": {"O–H, parting": 1.1, "H–N, forming": 1.5, "Hf–O, forming": 2.56}, "desorption_barrier_of_the_by_product_eV": {"r²SCAN+rVV10": 1.08, "rev-vdW-DF2": 0.94, "optB88-vdW": 1.08, "HSE06-D3(BJ)": 0.92, "ωB97M-V": 1.17, "spread": "0.25 eV (23%)"}, "vibrations": "calculated and estimated", "notes_on_the_results": {"doubts": ["Another proposed path, which might be lower, came to nothing in DFT."]}}, "other_reactions": [{"equation": "Hf(NMe₂)₄ → HfC₈H₂₄N₄(H)*, with what it took from the face in brackets", "no_result": "DFT followed it, but its top, its product or its rate was unsound, so its values are left out. As calculated it wasn't clearly faster than those that are given, though it might be."}, {"equation": "Hf(NMe₂)₄ → Hf(NMe₂)₃* + NMe₂*", "no_result": "DFT followed it, but its top, its product or its rate was unsound, so its values are left out. As calculated it wasn't clearly faster than those that are given, though it might be."}], "notes_on_the_results": {"doubts": ["The face has rearranged under the bound molecule, in that 1 of its Hf–O bonds parted. The binding includes that, and no barrier to it was searched for."]}}}, "inhibitor_on_the_clean_surfaces": {"TiN(100)": {"cell": "1.16 nm², 104 atoms before the gas, 3×3 k-points and 510 eV", "whole_molecule": {"held_by": "2 bonds between its C and the face's Ti", "shortest_distances_Å": {"its C to the face's Ti": 2.04}, "its_most_stretched_bond": "C–C, by 9%", "bader_charge_of_the_bound_molecule_e": -0.81, "binding_energy_eV": {"r²SCAN+rVV10": -1.14, "rev-vdW-DF2": -0.75, "optB88-vdW": -0.95, "spread": "0.39 eV (34%)"}, "vibrations": "calculated", "desorption": {"log10_prefactor_per_second_at_250_C": 17.9, "log10_rate_constant_per_second": {"r²SCAN+rVV10": [4.8, 7.4, 9.0], "rev-vdW-DF2": [9.4, 11.1, 12.2], "optB88-vdW": [7.0, 9.1, 10.5], "spread": [4.6, 3.7, 3.2]}}}, "fastest_reaction_by_r²SCAN+rVV10_at_250_C": {"equation": "hexyne → C₆H₉* + H*, by C–H scission, on the face's metal atoms", "doubts": ["Some of these results are doubtful; see the notes after them."], "sort": "scission of one of its C–H bonds on the face's metal atoms", "lengths_at_its_top_Å": {"C–H, parting": 1.64}, "bader_charge_of_the_gas's_atoms_at_its_end_e": -1.1, "reaction_energy_eV": {"r²SCAN+rVV10": -0.83, "rev-vdW-DF2": -0.46, "optB88-vdW": -0.69, "spread": "0.37 eV (45%)"}, "vibrations": "calculated", "log10_prefactor_per_second_at_250_C": 13.6, "notes_on_the_results": {"doubts": ["By r²SCAN+rVV10 at 250 °C its H could return within a second, so its rate holds only if that H is carried off.", "Its reaction energy is that of a lower form of the product, to which no way was calculated."]}}, "other_reactions": [{"equation": "hexyne → C₆H₁₀*, with new covalent bonds", "r²SCAN+rVV10": {"reaction_energy_eV": -0.85}, "notes_on_the_results": {"doubts": ["At 250 °C its product mostly falls back."]}}, {"equation": "hexyne → C₆H₉* + H*, by C–H scission, with the H going to the face's N", "r²SCAN+rVV10": {"reaction_energy_eV": -0.33}, "notes_on_the_results": {"doubts": ["At 250 °C its product mostly falls back."]}}]}, "HfO₂": {"cell": "1.19 nm², 105 atoms before the gas, 1×1 k-points and 540 eV", "whole_molecule": {"held_by": "no bond or hydrogen bond, going by distances", "shortest_distances_Å": {"its C to the face's Hf": 2.91}, "bader_charge_of_the_bound_molecule_e": 0.02, "binding_energy_eV": {"r²SCAN+rVV10": -0.95, "rev-vdW-DF2": -0.77, "optB88-vdW": -1.01, "HSE06-D3(BJ)": -1.05, "ωB97M-V": -1.04, "spread": "0.28 eV (29%)"}, "vibrations": "calculated", "desorption": {"log10_prefactor_per_second_at_250_C": 17.0, "log10_rate_constant_per_second": {"r²SCAN+rVV10": [6.9, 8.8, 10.1], "rev-vdW-DF2": [9.0, 10.6, 11.6], "optB88-vdW": [6.2, 8.3, 9.6], "HSE06-D3(BJ)": [5.7, 7.9, 9.3], "ωB97M-V": [5.9, 8.0, 9.4], "spread": [3.3, 2.7, 2.3]}}}, "fastest_reaction_by_r²SCAN+rVV10_at_250_C": {"equation": "O–H* + hexyne → O–(hexyne·H)*", "doubts": ["Some of these results are doubtful; see the notes after them."], "sort": "addition of the face's O–H across its C≡C bond", "lengths_at_its_top_Å": {"O–H, parting": 0.99, "O–H, forming": 1.73, "O–C, forming": 2.08}, "bader_charge_of_the_gas's_atoms_at_its_end_e": 0.55, "reaction_energy_eV": {"r²SCAN+rVV10": -1.93, "rev-vdW-DF2": -1.78, "optB88-vdW": -1.92, "HSE06-D3(BJ)": -2.05, "ωB97M-V": -1.83, "spread": "0.27 eV (14%)"}, "vibrations": "calculated", "log10_prefactor_per_second_at_250_C": 10.8, "notes_on_the_results": {"doubts": ["Its top is that of an earlier step, on the one way that DFT traced back from its path's start, and another way might be lower."]}}}}, "inhibitor_layers": {"TiN(100)": {"form": "a layer of C₆H₉ from hexyne, held by C–Ti bonds (hexyne → C₆H₉* + ½ H₂)", "doubts": ["Some of these results are doubtful; see the notes after them."], "molecules_in_the_cell": 5, "molecules_per_nm2": 2.8, "height_Å": 5.1, "bonds_to_the_face": {"C–Ti": {"for_each_molecule": 2.0, "mean_Å": 2.38}}, "share_of_the_face_hidden_from_above": 0.89, "widest_opening_from_above_Å": 1.5, "widest_opening_with_one_missing_Å": 4.6, "energy_of_adding_the_first_eV": {"r²SCAN+rVV10": -0.92, "rev-vdW-DF2": -0.7, "optB88-vdW": -0.86, "spread": "0.22 eV (24%)"}, "loss_by_H₂O": {"equation": "C₆H₉* + H₂O → hexyne + OH*", "doubts": ["Some of these results are doubtful; see the notes after them."], "reaction_energy_with_the_by_product_in_the_gas_eV": {"r²SCAN+rVV10": -0.21, "rev-vdW-DF2": -0.23, "optB88-vdW": -0.1, "spread": "0.13 eV (62%)"}, "vibrations": "calculated", "log10_rate_per_molecule_per_second": {"r²SCAN+rVV10": [4.4, 5.7, 5.6], "rev-vdW-DF2": [5.7, 5.7, 5.4], "optB88-vdW": [3.6, 5.6, 5.5], "spread": [2.1, 0.1, 0.2]}, "notes_on_the_results": {"doubts": ["The layer is crowded, in that its weakest molecule gains 0.4 eV less than a lone one in r²SCAN+rVV10. Any one molecule's loss can relieve that, so a fast loss may only thin the layer."]}}, "notes_on_the_results": {"doubts": ["The program warned of the cell with 1 molecule (density in vacuum).", "The program warned of the cell with 2 molecules (density in vacuum).", "The program warned of the cell with 3 molecules (density in vacuum).", "The program warned of the cell with 4 molecules (density in vacuum).", "The program warned of the cell with 5 molecules (density in vacuum).", "The program warned of the cell with 6 molecules (density in vacuum).", "The program warned of the layer with a hole (density in vacuum)."]}}, "HfO₂": {"no_layer": "No layer was built, since by r²SCAN+rVV10 the whole molecule leaves within a second even at 100 °C, and no reaction that was found would leave a lasting product within an hour at 1 kPa and up to 400 °C."}}, "precursor_on_a_full_layer": {"TiN(100)": {"cell": "1.78 nm², with 235 atoms in the slab and its layer, 2×2 k-points and a cutoff of 510 eV", "not_searched": ["No attack on the inhibitor was searched, since none of the usual sorts suits it and this precursor.", "The clean face's reaction Hf(NMe₂)₄ → C₈H₂₃HfN₄* + H*, by C–H scission, with the H going to the face's N wasn't searched here.", "The clean face's reaction Hf(NMe₂)₄ → Hf(NMe₂)₃* + NMe₂* wasn't searched here."], "whole_molecule": {"held_by": "no bond or hydrogen bond, going by distances", "shortest_distances_Å": {"its N to an inhibitor's H": 2.55}, "height_of_its_Hf_above_the_undisturbed_layer's_highest_heavy_atom_Å": 2.1, "bader_charge_of_the_bound_molecule_e": 0.01, "binding_energy_eV": {"r²SCAN+rVV10": -0.73, "rev-vdW-DF2": -0.6, "optB88-vdW": -0.92, "spread": "0.32 eV (44%)"}, "vibrations": "estimated", "desorption": {"log10_rate_constant_per_second": {"r²SCAN+rVV10": [11.8, "at once", "at once"], "rev-vdW-DF2": ["at once", "at once", "at once"], "optB88-vdW": [9.4, 11.3, 12.5]}}}}}, "precursor_on_a_layer_with_one_molecule_missing": {"TiN(100)": "Its search failed, or found no lasting reaction though the full layer's did, so no value is given."}, "comparison": {"about": "These are calculated steps on ideal slabs, and no forecast of whether or where a film grows, even where the methods agree. A rule that we built on such steps called 22 of 50 published cases of selective deposition rightly (44%), where always saying “no selectivity” gets 25. What follows comes from the same states as the rates above. The precursor's uptake is how often an empty site gains it for at least a second. Where the bound molecule stays that long, every collision is assumed to count, less any that a calculated saddle before that state turns back. Otherwise it's the collisions times the chance of its likeliest reaction that leaves its central atom there. It has a range where a product can fall back or carry that atom off, or where the whole molecule, if it ignored its neighbours, would fill most sites but leaves within a second, as the further step that uses that state up takes a second or no time. Where r²SCAN+rVV10 has a by-product leave within that second, its calculated exit is the further step, and gives no range. By our own criterion the inhibitor stays where a lone molecule takes the layer's form within 100 s at 100 Pa, and then can't return to the gas within a second. A form that loses an H to a metal, or an acidic one to a bare metallic nitride's N or a metal's adsorbed O (whose hop to the metal is assumed), stays instead unless it's over 0.2 eV uphill in free energy, with that H adsorbed or gone as H₂ at 0.1 Pa, and always where we lack the H's energy. The layer is then taken to be complete, unless heat removes one of its molecules, or takes one over the top of a scission on a metal (other than a β hydrogen's), within a second, which may only thin it, and the precursor then has no rate. Nor has it where a form that wouldn't last crosses such a top, or loses one of two fragments other than H, sooner than it returns to the gas. Otherwise, where no form stays the surface is taken to be clean, though a few molecules may still break there, and where only another form does, whose layer wasn't calculated, the precursor has no rate. A layer is full by our own cut-off on what a further molecule gains, and a missing molecule's site is as it was before the inhibitor came. Further bonds, cross-links and reactions of a molecule's leftover ligands are left out, and only a few sorts of loss were searched. A form that has given off a by-product is assumed not to return, though on a hydroxylated oxide it might, by taking a neighbouring OH's proton.", "the_inhibitor's_fate": {"TiN(100)": {"note": "These leave out its decomposition, which has no calculated rate.", "r²SCAN+rVV10": ["stays unless it decomposes", "stays unless it decomposes", "stays unless it decomposes"], "rev-vdW-DF2": ["reacts too slowly to stay", "reacts too slowly to stay", "stays but may not fill its layer"], "optB88-vdW": ["stays unless it decomposes", "stays unless it decomposes", "stays unless it decomposes"]}, "HfO₂": {"r²SCAN+rVV10": ["reacts too slowly to stay", "reacts too slowly to stay", "reacts too slowly to stay"], "rev-vdW-DF2": ["reacts too slowly to stay", "reacts too slowly to stay", "reacts too slowly to stay"], "optB88-vdW": ["reacts too slowly to stay", "reacts too slowly to stay", "reacts too slowly to stay"], "HSE06-D3(BJ)": ["reacts too slowly to stay", "reacts too slowly to stay", "reacts too slowly to stay"], "ωB97M-V": ["reacts too slowly to stay", "reacts too slowly to stay", "reacts too slowly to stay"]}}, "log10_of_the_precursor's_uptake_on_TiN(100)_over_that_on_HfO₂": {"without the inhibitor": {"r²SCAN+rVV10": [0.0, 0.0, 0.0], "rev-vdW-DF2": [0.0, 0.0, 0.1], "optB88-vdW": [0.0, 0.0, 0.0], "spread": [0.0, 0.0, 0.1]}}, "at_250_C": {"the inhibitor": "By r²SCAN+rVV10, on TiN(100) the inhibitor stays unless it decomposes, and on HfO₂ it reacts too slowly to stay. On TiN(100) the layer's form lasts only if the H that it loses is carried off. On TiN(100) H₂O removes a better-held molecule of the layer in about 10^-6 s (C₆H₉* + H₂O → hexyne + OH*, -0.2 eV). What that leaves can differ from the calculated gap. On TiN(100) no rate is given for the layer's loss by heat. By rev-vdW-DF2, on TiN(100) it reacts too slowly to stay.", "without the inhibitor": "By r²SCAN+rVV10, on TiN(100) the precursor binds by 3.0 eV and stays, and is assumed to be taken up at every collision, which is an upper limit, as any barrier on its way in is left out. On HfO₂ the precursor is taken up by reacting (O–H* + Hf(NMe₂)₄ → O–Hf(NMe₂)₃* + HNMe₂), at about 10^4 s⁻¹. Its calculated uptake is within tenfold on the two by all 3 methods. It's over 1 s⁻¹ on both by all 3 methods."}}, "run_times": {"about": "Measured hours of all the calculations that this pair draws on, most of which other records share. A card is a GPU.", "programs": ["dft", "dft", "PET-MAD-S 1.6.0", "simple-dftd3 1.7"], "r²SCAN+rVV10": {"core_hours": 1545.11}, "rev-vdW-DF2": {"core_hours": 118.39}, "optB88-vdW": {"core_hours": 146.29}, "HSE06-D3(BJ)": {"core_hours": 7.58, "card_hours": 0.09}, "ωB97M-V": {"core_hours": 21.6, "card_hours": 0.2}, "searches, and other runs": {"core_hours": 457.32, "card_hours": 0.25}}}